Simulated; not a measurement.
{"formula": "Sc2ZrZn9", "space_group": "R-3m", "property": "plasma frequency and Fermi velocity", "method": {"name": "r²SCAN", "program": "The DFT code and BoltzTraP2 26.3.1", "known_error": "In our tests on 28 metals, its plasma frequencies missed the measured ones by 13% in the median and were mostly too high, most of all in the magnets Fe and FeSn, at 1.7 and 2.6 times the measured."}, "notes": ["BoltzTraP2 interpolated the bands from 8971 irreducible k-points. The sums over the Fermi surface are at 300 K, without spin–orbit coupling. The plasma frequency is Drude's, unscreened. All electrons are taken to have one mean free path λ, which isn't calculated. Correlations that make electrons heavier are left out.", "These are the figures of the magnetic order that is given, and can change much with that order.", "The remaining notes are on the crystal's structure and ground state.", "r²SCAN can give a metal moments that are too large, or that the real one lacks, and can choose the wrong order."], "values": {"plasma_frequency_eV": 3.23, "rms_fermi_velocity_1e5_m_per_s": 3.52, "resistivity_times_mean_free_path_1e-16_ohm_m2": 18.0, "lowest_plasma_frequency_eV": 3.15, "highest_plasma_frequency_eV": 3.4, "resistivity_times_mean_free_path_along_best_axis_1e-16_ohm_m2": 17.8, "resistivity_times_mean_free_path_along_worst_axis_1e-16_ohm_m2": 18.1}, "structure": {"cell": {"a": 5.196, "c": 24.561}, "sites": [["Sc", "6c", 0, 0, 0.1396], ["Zr", "3a", 0, 0, 0], ["Zn", "3b", 0, 0, 0.5], ["Zn", "6c", 0, 0, 0.3345], ["Zn", "18h", 0.1634, 0.8366, 0.2496]], "relaxed_in": "r²SCAN", "starting_structure": "a calculated one from the Alexandria database"}, "ground_state": {"method": "r²SCAN", "program": "dft", "energy_above_hull_meV_per_atom": 34, "magnetic_order": "antiferromagnetic"}, "notes_on_the_results": {"notes": ["The plasma frequency is 3.15 eV in the ab plane and 3.40 along c, with a root mean square of 3.23. On their own k-mesh, these sums have 0.52 states per eV and atom at the Fermi level.", "The resistivity times λ is 18.1 × 10⁻¹⁶ Ω m² in the ab plane and 17.8 along c, with a harmonic mean of 18.0."]}, "run_times": {"this_property": ["r²SCAN single point with band energies, 28 runs (24 atoms, 256 k-points, spin-polarised): from 61 s (bands at 64 k-points) to 5.2 min (bands at 691 k-points) on 16 vCPUs (AMD EPYC), summing to 87 min.", "BoltzTraP2, band interpolation and Boltzmann transport, 5 runs (24 atoms): from 4 s (20 bands, 64 irreducible k-points) to 61 s (22 bands, 3,007 irreducible k-points) on 4 vCPUs (AMD EPYC), summing to 86 s.", "BoltzTraP2, band interpolation and Boltzmann transport (24 atoms, 22 bands, 8,971 irreducible k-points): 3.6 min on 32 vCPUs (Intel Xeon).", "Together these used 25 vCPU-hours."]}}